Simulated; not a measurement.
{"material": "amorphous Ge₅S₈₁Te₁₄", "nominal_atomic_percent": {"Ge": 5.0, "S": 81.0, "Te": 14.0}, "how_its_cells_were_made": "A learned potential (a NEP) cooled 6 melts of about 100 atoms (starting temperature 1200 K) at 0.7 K/ps, under 0.3 GPa, and another, PET-MAD, annealed them. VASP, in r²SCAN+rVV10 without spin, then relaxed each glass's atoms and volume at 0 K. The melts were cooled under a load, which was chosen to bring six trial glasses near their measured densities. So fast a quench leaves more disorder than a real glass has, and the composition may really crystallise or unmix.", "cell": "Number 1 of 5. One cell's values scatter about the glass's.", "atoms_in_the_cell": {"Ge": 5, "S": 81, "Te": 14}, "structure": {"method": "A learned potential's quench, last relaxed in r²SCAN+rVV10 by our DFT code.", "cubic_cell_side_angstrom": 14.15, "positions_angstrom": {"Ge": [[3.17, 2.46, 3.93], [5.92, 3.0, 8.82], [5.66, 4.78, 4.88], [14.04, 2.49, 4.39], [4.26, 10.25, 3.39]], "S": [[1.96, 3.86, 2.64], [7.33, 3.53, 10.82], [13.05, 2.13, 2.38], [5.72, 0.8, 8.48], [6.47, 5.64, 6.78], [8.79, 0.98, 5.19], [12.79, 9.42, 0.88], [10.26, 1.67, 13.48], [3.22, 9.09, 5.07], [3.05, 12.94, 7.98], [11.52, 11.56, 4.7], [7.04, 1.72, 13.65], [7.44, 3.9, 7.4], [5.76, 8.21, 9.19], [6.34, 9.74, 3.15], [5.81, 11.92, 6.29], [7.04, 7.53, 11.99], [10.19, 5.31, 9.38], [4.89, 5.58, 1.81], [2.3, 6.59, 13.27], [10.74, 14.0, 1.9], [9.68, 5.99, 14.08], [2.58, 10.53, 10.84], [12.35, 0.4, 9.24], [3.72, 0.66, 7.69], [2.66, 4.57, 13.11], [13.02, 8.09, 7.26], [10.28, 2.7, 11.7], [8.58, 11.04, 12.65], [4.05, 13.8, 12.19], [7.39, 11.55, 7.63], [7.37, 3.91, 3.62], [9.03, 6.97, 9.29], [1.87, 6.76, 6.74], [1.2, 7.15, 2.23], [0.61, 6.74, 0.29], [1.63, 1.11, 4.82], [9.61, 6.34, 3.85], [9.62, 7.44, 7.27], [7.42, 12.43, 11.69], [4.86, 8.31, 6.02], [3.18, 9.61, 1.51], [12.8, 5.27, 12.17], [8.75, 2.51, 0.45], [2.16, 0.8, 0.56], [10.84, 9.52, 0.28], [3.69, 2.19, 0.83], [12.16, 10.75, 9.26], [8.79, 10.58, 6.54], [12.49, 2.24, 5.99], [11.62, 13.08, 5.92], [5.95, 11.43, 10.72], [4.39, 8.98, 8.01], [6.8, 0.63, 4.91], [4.14, 4.16, 9.19], [1.39, 5.8, 8.44], [14.06, 0.2, 8.22], [1.56, 12.26, 3.06], [4.52, 6.31, 3.7], [1.33, 9.2, 2.32], [6.15, 3.21, 12.69], [4.67, 1.55, 2.5], [11.3, 1.35, 3.21], [13.38, 10.47, 4.7], [8.23, 8.54, 6.36], [13.46, 13.43, 0.13], [6.71, 6.3, 1.24], [3.51, 12.43, 3.59], [9.03, 4.5, 4.65], [1.58, 3.91, 11.48], [0.76, 4.52, 4.22], [11.5, 6.08, 3.16], [12.89, 3.8, 7.27], [6.64, 12.73, 4.62], [0.06, 7.37, 5.82], [13.82, 3.46, 12.09], [0.7, 11.78, 4.99], [2.24, 0.37, 12.69], [12.32, 12.71, 1.7], [4.18, 3.31, 5.7], [8.63, 1.92, 10.72]], "Te": [[7.36, 10.55, 0.67], [0.03, 9.83, 13.04], [10.71, 12.84, 8.41], [0.04, 10.15, 8.23], [9.24, 1.19, 7.53], [10.58, 7.79, 12.78], [5.25, 6.09, 10.65], [12.47, 6.05, 9.89], [1.31, 12.81, 9.73], [12.9, 12.13, 12.29], [5.97, 8.18, 13.96], [4.11, 11.26, 12.39], [11.38, 4.78, 1.11], [1.01, 3.4, 8.15]]}}, "density": {"method": "The volume that VASP's r²SCAN+rVV10 gave after the learned potential's quench.", "known_error": "It was about 4% under the measured density in 32 chalcogenide glasses and films.", "g_per_cm3": 2.78}, "thermal_conductivity": {"method": "Calculated by the harmonic theory of Allen and Feldman, in r²SCAN+rVV10 without spin, by our plane-wave PAW DFT code. That relaxed the cell's atoms again at its volume, to 0.003 eV/Å, and found its force constants by perturbation theory, at 300 eV and Γ. They were interpolated to 4×4×4 wavevectors, with the long-ranged forces of the Born charges. A mode's diffusivity sums its couplings to the others by the heat flux, and we gave that sum's delta function a Gaussian's standard deviation of 0.55 meV, which is four spacings of the lower half of the modes. The modes have Bose–Einstein statistics, and the structure is frozen at every temperature. Anharmonicity, the long free paths of sound waves, any electrons' heat and a film's interfaces are left out.", "known_error": "It usually reads low, and it failed its check on changes. For about 35 chalcogenide glasses and films at room temperature, it gave a median of about 0.75 of the measured value, and 0.6 to 1.15 for eight in ten. Most bulk selenides read about 0.7, as did Ge₂Sb₂Te₅, the best-measured film, while one laboratory's films and two Te-rich glasses mostly read high. It followed the changes among bulk Ge–Ga–Se glasses, but among like tellurides it did worse than assuming none. Other temperatures are unchecked, and many such glasses soften or crystallise below 600 K.", "cautions": ["Some of these results are doubtful; see the notes after them."], "at_300_k_w_per_m_k": 0.151, "along_x_y_and_z_at_300_k_w_per_m_k": [0.153, 0.142, 0.159], "by_temperature_w_per_m_k": {"100 K": 0.136, "150 K": 0.145, "200 K": 0.148, "250 K": 0.15, "300 K": 0.151, "400 K": 0.152, "500 K": 0.153, "600 K": 0.153}, "notes_on_the_results": {"cautions": ["In this cell, some interpolated modes away from Γ are imaginary, and are left out."]}}, "dielectric_response": {"method": "Perturbation theory in r²SCAN+rVV10 by our DFT code, on one shifted k-point, with the ions' part from the harmonic modes at Γ. One soft mode can dominate that part in a cell.", "known_error": "These weren't checked against measurements, and defect levels in a quenched cell's gap can inflate them. In 99 chalcogenide cells the electronic constant was a median 6% above that of a method in VASP, and the static one 9%.", "electronic_dielectric_constant": 6.49, "static_dielectric_constant": 10.1, "mean_born_charges_e": {"Ge": 2.78, "S": -0.32, "Te": 0.87}}, "notes_on_the_results": {"remarks": ["One melt gave no relaxation. The relaxation stalled."]}, "run_times": ["r²SCAN+rVV10 relaxation, perturbation theory with a field and Allen–Feldman sums in our DFT code (100 atoms): 606 s on 16 vCPUs (AMD EPYC)."]}